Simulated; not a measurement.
{"formula": "SrNp2N4", "space_group": "I4_1/amd", "property": "refractive index and optical absorption", "method": {"name": "r²SCAN by independent particles, moved to HSE06's gap, without excitons, local fields, phonons or spin–orbit coupling", "program": "dft", "known_error": "We have no test on magnets, and in our tests on 54 other crystals with direct gaps over 1.2 eV, it missed the refractive index measured below the gap by 3% on average."}, "notes": ["Spin–orbit coupling, which is left out, splits a partly filled f shell, and may change the gap and this spectrum markedly.", "The onsets share the error of HSE06's gap. We have no test on such magnets, and in our tests on four magnetic dioxides of actinides HSE06 missed the measured gap by 0.3 eV on average.", "Coordinates of k are in the reciprocal axes of the conventional cell.", "The remaining notes are on the crystal's structure and ground state.", "A partly filled 5f shell has several states in r²SCAN, and a calculation can end in one that is up to 0.1 eV per atom above the lowest, with another gap and another ranking of the magnetic orders. An order of the 5f electrons can distort a crystal far more here than it really does: in our tests it strained a cubic one by 3.5%.", "The ground state's moments on neptunium are the spins alone, without the orbital moments that spin–orbit coupling brings. The real moments on neptunium, and their order, may be quite different, or they may vanish.", "r²SCAN puts the filled 5f levels of neptunium too high and the empty ones too low, so the real gap may be much wider than r²SCAN's.", "r²SCAN can choose the wrong magnetic order, or give one to a crystal that really has none."], "caution": "Some of these results are doubtful; see the notes after them.", "values": {"refractive_index_at_long_wavelengths": 2.56, "electronic_permittivity": 6.54, "refractive_index_at_589_nm": 2.9, "refractive_index_at_589_nm_by_polarisation": {"across c": 2.74, "along c": 3.2}, "birefringence_at_long_wavelengths": 0.444, "birefringence_at_589_nm": 0.466, "abbe_number": null, "onset_of_direct_absorption_at_1_per_μm_eV": 2.4, "onset_above_band_gap_eV": 0.03, "onset_of_direct_absorption_at_10_per_μm_eV": 2.45, "direct_absorption_at_589_nm_per_μm": 0, "efficiency_of_an_ideal_solar_cell_0.5_μm_thick_by_direct_absorption_percent": 14.3}, "structure": {"origin_choice": 2, "cell": {"a": 7.198, "c": 9.552}, "sites": [["Sr", "4a", 0, 0.75, 0.125], ["Np", "8d", 0, 0, 0.5], ["N", "16h", 0, 0.0288, 0.2896]], "relaxed_in": "r²SCAN", "starting_structure": "a guess, made by putting other elements into another crystal's structure, and relaxing or resizing it with learned potentials"}, "ground_state": {"method": "r²SCAN", "program": "dft", "energy_above_hull_meV_per_atom": 0, "magnetic_order": "ferromagnetic"}, "notes_on_the_results": {"notes": ["Every transition is moved up by 1.91 eV, which makes the least direct gap 2.39 eV, as in HSE06. That is also its band gap, to within 0.02 eV.", "The transition across r²SCAN's least direct gap, at the zone-boundary point k = (0.5, 0, 0.5), is forbidden or nearly so: its Kane energy 2|p|²/m is under 0.01 eV. The first transition at that point whose mean Kane energy is 1 eV or more lies 2.53 eV higher. But absorption is strong just above that gap, so the transition across the least direct gap doesn't describe the edge.", "Up to 9 eV, the mean ε₂, smoothed by 0.1 eV, has peaks of 6.5 at 2.7 eV and 8.1 at 6.4 eV.", "The mean index rises by 0.6359 from 656 to 486 nm, for an Abbe number of 3.0, which doesn't count, since the crystal absorbs at or near those wavelengths.", "Sunlight (AM1.5G) offers 7.8 mA/cm² above the band gap of 2.38 eV, of which a film 500 nm thick on a mirror, with no reflection at its front, absorbs 7.5. With only the radiative loss of a perfect absorber with that gap, a film's efficiency would be 14.3%. That is as uncertain as the absorption near the edge.", "The shift exceeds the gap that it corrects, so the strength of the absorption near the edge is uncertain. Where that absorption is strong, the index is uncertain too, even at long wavelengths. In a magnet one shift for all transitions is crude, and those within an ion's own shell, which colour many such crystals, are missing. With Np, spin–orbit coupling could lower the edge by anything from almost nothing to about 1.2 eV, and no value from this spectrum is corrected for that. If p, d or f levels of Np form a band edge, spin–orbit coupling mixes them, which can brighten a weak or forbidden transition, though not one that parity forbids. r²SCAN misplaces the f levels of Np, so the transitions from or to them are unreliable.", "The remaining notes are on the crystal's structure and ground state.", "The crystal's relaxation began in space group Fd-3m with 14 atoms in the primitive cell, and didn't keep that symmetry."]}, "run_times": {"this_property": ["HSE06 single point with band energies, 2 runs (14 atoms, 3×3×3 k-mesh, bands at 6 k-points, spin-polarised): 3.6 to 3.7 min each on 16 vCPUs (Intel Xeon).", "PBEsol+U single point, 2 runs (14 atoms, 16 k-points, spin-polarised): 26 to 28 s each on 4 vCPUs (Intel Xeon).", "PBEsol+U search for the lowest filling of the orbitals (14 atoms, 16 k-points, spin-polarised, light settings): 2.7 min on 4 vCPUs (Intel Xeon).", "r²SCAN single point with independent-particle optics, 2 runs (14 atoms, 144 k-points, spin-polarised): 2.0 min (1 k-point for the optics, 76 empty bands) and 23 min (108 empty bands, k·p interpolation between the k-points) on 4 vCPUs (Intel Xeon).", "Together these used 3.8 vCPU-hours."]}}